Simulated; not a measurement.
{"formula": "GaP", "space_group": "F-43m", "property": "point defect", "of": {"defect": "Mg on Ga's site"}, "method": {"name": "r²SCAN supercell at one k-point, searched from several starting structures in PBEsol, corrected for its size, and set against HSE06's band edges, with the energies of the states that are stable or nearly so from a larger supercell of 128 atoms", "program": "VASP 6.6.1, with our DFT code for the band edges and the permittivity, and pydefect 0.10.1 for the correction", "known_error": "Twenty-four acceptors' levels were 0.26 eV from measured ones on average, and mostly too deep; formation energies were 0.5 eV off for Schottky and Frenkel pairs, nearly all in halides, and a like calculation of neutral oxygen vacancies was 0.8 eV off; those tests had no larger supercell, with which 21 acceptors' error fell from 0.22 to 0.16 eV."}, "notes": ["Charges from +1 to −1 were calculated, in a supercell of 54 atoms whose images lie 11.6 Å apart. There, at one mean-value k-point, away from Γ, VASP relaxed eight defect structures with PBEsol, and then, with r²SCAN, the best at each charge that the defect held. A relaxation stops, often at its first step in the second functional, once it is predicted to gain under 4 meV more in the first or 8 meV in the second, and that gain is counted. One that runs out of steps may have up to 50 meV left. The size correction (after Kumagai and Oba) uses a static permittivity of 11.4.", "Only the nearest neighbours are listed, so longer bonds may be left out.", "The remaining notes are on the crystal's structure and ground state.", "The gap in r²SCAN is typically 20 to 30% too narrow, by our tests."], "caution": "Some of these results are doubtful; see the notes after them.", "values": {"host_band_gap_eV": 2.27, "stable_charges": [0, -1], "transition_levels": [{"charges": "0/-1", "above_valence_band_eV": 0.06, "below_conduction_band_eV": 2.21, "kind": "shallow acceptor"}], "formation_energy_with_fermi_level_at_valence_band_top_eV": {"0": 1.52, "-1": 1.57}, "formation_energy_with_fermi_level_in_mid_gap_eV": 0.44, "growth_for_these_energies": {"favours_the_defect": "most", "chemical_potentials_from_elements_at_0_K_eV": {"Mg": -1.25, "Ga": -0.86}, "in_equilibrium_with": ["solid Mg₃P₂ from the Materials Project", "solid MgP₄ from the Materials Project"]}}, "measured": ["Measured on GaP (F-43m): defect level above the valence band 0.06 eV (for Mg, acceptor).", "Measured on GaP (F-43m): defect level above the valence band 60 meV (for Mg, acceptor, Ga site).", "Measured on GaP (F-43m): defect level above the valence band 60 meV (for Mg, acceptor, Ga site, low temperature)."], "structure": {"cell": {"a": 5.452}, "sites": [["Ga", "4a", 0, 0, 0], ["P", "4c", 0.25, 0.25, 0.25]], "relaxed_in": "r²SCAN", "starting_structure": "a measured one from the Crystallography Open Database"}, "ground_state": {"method": "r²SCAN", "program": "our DFT code", "energy_above_hull_meV_per_atom": 0, "magnetic_order": "none"}, "notes_on_the_results": {"notes": ["Aligned by the mean electrostatic potential, HSE06's valence-band top lies 0.25 eV below r²SCAN's, and its conduction-band bottom 0.16 eV above r²SCAN's, whose gap is 1.85 eV with the supercell's settings. Unless it is said below, a deep level stays put while those edges move, so its depth changes by that edge's shift.", "With r²SCAN, VASP also relaxed the states that are stable or nearly so in a larger supercell, of 128 atoms whose images lie 15.4 Å apart, and corrected them likewise. That changed their energies by −0.04 eV at −1. The results include those changes, while the structures and any other state's energy are the first cell's. Counting from the valence-band top, the first cell alone gave (0/−1) shallow, about 0.059 eV from the valence-band top by a hydrogen-like model.", "The level (0/−1) is shallow: no deeper state of its hole was found by a search that began in PBEsol, and a hydrogen-like model with a calculated band mass of 0.57 free-electron masses binds it by roughly 0.059 eV.", "At a charge of −1, it has 4 P at 2.43 Å, where Ga had 4 P at 2.36 Å.", "With the Fermi level at the valence-band top, the formation energy is 2.61 eV at a charge of +1. By these runs that charge is never stable, and in a larger cell the defect may not keep it.", "With the Fermi level less than 0.69 eV below the conduction-band bottom its energy is below zero, so it would form until it had pushed the Fermi level back."]}, "run_times": {"this_property": ["Our DFT code, r²SCAN single point (2 atoms, 6×6×6 k-mesh): 5 s on 4 vCPUs (Intel Xeon).", "Our DFT code, HSE06 single point with band energies (2 atoms, 6×6×6 k-mesh, bands at 2 k-points): 8 s on 16 vCPUs (AMD EPYC).", "Our DFT code, r²SCAN single point with band energies (2 atoms, 432 k-points, bands at 4 k-points): 2 s on 4 vCPUs (AMD EPYC 9R45).", "Our DFT code, r²SCAN DFPT Γ-point phonons, permittivity and Born charges with their ground state (2 atoms, 7×7×7 k-mesh, 12×12×12 k-mesh for the density and further k-points of its own for the field's response): 9 s on 4 vCPUs (Intel Xeon 6975P-C).", "pydefect, finite-size charge corrections, 8 runs: 2 to 3 s each on 4 vCPUs (AMD EPYC), summing to 19 s.", "Its runs, timed or not, include those on the perfect crystal, and any on an element, but not those behind its hull of competing phases."]}}